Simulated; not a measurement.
{"formula": "MgPtCuAu", "space_group": "Pmmm", "property": "plasma frequency and Fermi velocity", "method": {"name": "r²SCAN", "program": "The DFT code and BoltzTraP2 26.3.1", "known_error": "In our tests on 28 metals, its plasma frequencies missed the measured ones by 13% in the median and were mostly too high, most of all in the magnets Fe and FeSn, at 1.7 and 2.6 times the measured."}, "notes": ["BoltzTraP2 interpolated the bands from 1368 irreducible k-points. The sums over the Fermi surface are at 300 K, without spin–orbit coupling. The plasma frequency is Drude's, unscreened. All electrons are taken to have one mean free path λ, which isn't calculated. Correlations that make electrons heavier are left out."], "values": {"plasma_frequency_eV": 5.71, "rms_fermi_velocity_1e5_m_per_s": 9.91, "resistivity_times_mean_free_path_1e-16_ohm_m2": 15.8, "lowest_plasma_frequency_eV": 4.78, "highest_plasma_frequency_eV": 6.13, "resistivity_times_mean_free_path_along_best_axis_1e-16_ohm_m2": 13.3, "resistivity_times_mean_free_path_along_worst_axis_1e-16_ohm_m2": 22.9}, "structure": {"cell": {"a": 3.724, "b": 3.975, "c": 4.025}, "sites": [["Mg", "1a", 0, 0, 0], ["Pt", "1f", 0.5, 0.5, 0], ["Cu", "1g", 0, 0.5, 0.5], ["Au", "1d", 0.5, 0, 0.5]], "relaxed_in": "r²SCAN", "starting_structure": "a calculated one from the Alexandria database"}, "ground_state": {"method": "r²SCAN", "program": "dft", "energy_above_hull_meV_per_atom": 2, "magnetic_order": "none"}, "notes_on_the_results": {"notes": ["The plasma frequency is 6.13 eV along a, 6.12 along b and 4.78 along c, with a root mean square of 5.71. On their own k-mesh, these sums have 0.19 states per eV and atom at the Fermi level.", "The resistivity times λ is 13.3 × 10⁻¹⁶ Ω m² along a, 14.2 along b and 22.9 along c, with a harmonic mean of 15.8."]}, "run_times": {"this_property": ["r²SCAN single point with band energies, 4 runs (4 atoms, 686 k-points): from 12 s to 14 s (both of those: bands at 320 k-points) on 4 vCPUs (AMD EPYC), summing to 52 s.", "r²SCAN single point with band energies (4 atoms, 686 k-points, bands at 1,368 k-points): 9 s on 16 vCPUs (AMD EPYC).", "BoltzTraP2, band interpolation and Boltzmann transport, 3 runs (4 atoms, 3 bands): from 6 s (205 irreducible k-points) to 13 s (1,368 irreducible k-points) on 4 vCPUs (AMD EPYC), summing to 25 s.", "Together these used 7.5 vCPU-minutes."]}}